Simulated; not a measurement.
{"material": "amorphous Al₀.₅Zr₀.₅O₁.₀₇N₀.₄₆ on GaN", "family": "amorphous insulators on GaN and silicon carbide", "design": {"channel": "GaN", "host": "Zr", "guest": "Al", "share": 0.5, "nitrogen": 0.3}, "what": "one cell of amorphous Al₀.₅Zr₀.₅O₁.₀₇N₀.₄₆", "formula": "Al22Zr22N20O47", "method": "Quenched from the melt with the learned potential PET-MAD, which also gave the vibrations, and relaxed with its cell in r²SCAN (our DFT code). The gap with vibrations is from one snapshot, so its difference from the gap at rest is noisy. A gap is at Γ. It passes over one filled level for every 20 anions, and up to as many empty ones that are spread over fewer than ten atoms. The optical permittivity is from r²SCAN in VASP.", "check_against_measurements": {"summary": "Barriers for holes were compared with 18 photoemission values from three groups, mostly of simple oxides on GaN. A change of insulator within one group's values was 0.63 eV off, against 1.03 eV for predicting no change, but among the metal oxides alone it was hardly better than predicting no change. Barriers for electrons failed the same check (1.6 eV off, no better than no change), and oxynitrides, the interface's own dipole and the other properties are unchecked.", "properties": {"barrier for holes": {"bar": "missed, with an error in a change of 0.63 eV, where 0.5 was allowed and predicting no change gives 1.03", "least_change_taken_as_resolved": "0.65 eV"}}, "failed": {"barrier for electrons": "an error in a change of 1.63 eV, against a bar of 0.50 and 1.60 for predicting no change"}}, "known_limit": "Against 12 measured cases on GaN and SiC, ten of this method's conduction edges were within about 0.8 eV, as often high as low. MgO's was about 3 eV too low, and that of an oxide of Al and Ti 1.5 eV too high. So a change in the barrier for electrons between insulators was no better than predicting none.", "caveats": ["By our own rule, a cell is partly crystallised if its cations' strongest Bragg peak is over half a perfect crystal's. Glassy ones have 0.15 to 0.4 of it, and some lie between.", "The hybrid's gaps of these glasses can miss those of real films by about 2 eV either way. Silica's is 9.9 eV against a measured 8.9 (Afanas'ev and Stesmans, 2000), and MgO's barriers on GaN are 2.3 eV for holes and 0.1 for electrons, against a measured 1.2 and 2.8 (Supardan and colleagues, 2019)."], "quench_ps": 14.1, "partly_crystallised": false, "density_g_cm3": 4.217, "optical_permittivity_zz": 4.3, "gap_ev": {"r2scan": 3.576, "hse06": 4.439, "dielectric_dependent_pbe0": 5.045, "dielectric_dependent_pbe0_with_vibrations": 4.907}, "cations": {"Al": {"anions_around": 4.364, "median_bond_angstrom": 1.843}, "Zr": {"anions_around": 5.864, "median_bond_angstrom": 2.139}}, "largest_force_left_ev_angstrom": 0.053, "structure_from_learned_potential": {"lattice_angstrom": [[11.285, 0.0, 0.0], [0.0, 11.285, 0.0], [0.0, 0.0, 11.285]], "sites_fractional": [["O", 0.136, 0.4075, 0.3473], ["O", 0.1046, 0.1605, 0.6531], ["O", 0.197, 0.9384, 0.0216], ["N", 0.414, 0.8241, 0.5602], ["Al", 0.5689, 0.8131, 0.6091], ["Al", 0.7122, 0.3489, 0.7463], ["Al", 0.7402, 0.9757, 0.6228], ["Zr", 0.0573, 0.4792, 0.2199], ["N", 0.0076, 0.3304, 0.1234], ["O", 0.6087, 0.7765, 0.7695], ["N", 0.1011, 0.6435, 0.9437], ["Zr", 0.7224, 0.1262, 0.9501], ["Zr", 0.4029, 0.9446, 0.4121], ["O", 0.8977, 0.5036, 0.9519], ["O", 0.5678, 0.0197, 0.3624], ["Zr", 0.9784, 0.7608, 0.6229], ["Al", 0.4808, 0.1868, 0.0076], ["O", 0.8338, 0.897, 0.7224], ["O", 0.7052, 0.8615, 0.1677], ["Al", 0.6052, 0.9412, 0.0746], ["O", 0.0994, 0.8837, 0.2387], ["Al", 0.9114, 0.6364, 0.3781], ["O", 0.2893, 0.7782, 0.8232], ["Al", 0.9407, 0.4633, 0.6076], ["O", 0.9247, 0.0035, 0.1237], ["N", 0.1517, 0.7161, 0.5802], ["Al", 0.5702, 0.4241, 0.338], ["O", 0.3424, 0.6048, 0.0722], ["O", 0.3112, 0.521, 0.5126], ["N", 0.8807, 0.5027, 0.2783], ["O", 0.0754, 0.3544, 0.8567], ["O", 0.6993, 0.8572, 0.5282], ["N", 0.8515, 0.0823, 0.5735], ["Al", 0.0833, 0.5151, 0.8393], ["O", 0.3512, 0.9295, 0.2309], ["O", 0.7693, 0.2479, 0.3566], ["N", 0.7223, 0.9302, 0.9528], ["O", 0.3619, 0.2606, 0.7442], ["O", 0.9106, 0.1357, 0.8664], ["Zr", 0.9234, 0.3183, 0.9576], ["Zr", 0.4514, 0.4675, 0.1269], ["Zr", 0.2554, 0.8729, 0.6442], ["O", 0.6421, 0.4435, 0.1954], ["Zr", 0.1266, 0.8264, 0.8974], ["O", 0.3437, 0.1365, 0.0721], ["O", 0.6851, 0.468, 0.4326], ["O", 0.8003, 0.0161, 0.3305], ["N", 0.52, 0.7884, 0.3375], ["Zr", 0.486, 0.1563, 0.6716], ["N", 0.0754, 0.8999, 0.7388], ["Zr", 0.4202, 0.6521, 0.4543], ["Al", 0.5791, 0.615, 0.7369], ["Zr", 0.3154, 0.3748, 0.375], ["O", 0.0178, 0.1193, 0.3814], ["N", 0.6005, 0.1068, 0.1026], ["O", 0.9662, 0.8376, 0.9809], ["O", 0.754, 0.6914, 0.3522], ["Zr", 0.6842, 0.8753, 0.3472], ["Al", 0.7146, 0.6086, 0.4986], ["O", 0.6864, 0.5086, 0.766], ["Zr", 0.1818, 0.1342, 0.4694], ["Al", 0.9383, 0.67, 0.9769], ["Al", 0.9166, 0.0076, 0.4346], ["O", 0.9778, 0.5809, 0.7378], ["N", 0.2306, 0.5076, 0.7642], ["O", 0.411, 0.0908, 0.5252], ["Zr", 0.1316, 0.8038, 0.3836], ["O", 0.2612, 0.1911, 0.3212], ["N", 0.6507, 0.2493, 0.6333], ["N", 0.54, 0.1117, 0.8709], ["Zr", 0.9444, 0.1759, 0.2058], ["Al", 0.7505, 0.8249, 0.8341], ["O", 0.4701, 0.5864, 0.8356], ["O", 0.8492, 0.7019, 0.1024], ["Al", 0.8364, 0.541, 0.8076], ["O", 0.8195, 0.209, 0.0818], ["O", 0.8647, 0.3951, 0.733], ["O", 0.2917, 0.3696, 0.1755], ["Al", 0.1937, 0.5597, 0.6092], ["Al", 0.0792, 0.9753, 0.1225], ["Zr", 0.9759, 0.058, 0.7231], ["Al", 0.2438, 0.2179, 0.1675], ["Al", 0.7816, 0.2268, 0.5337], ["Al", 0.8175, 0.3974, 0.3785], ["N", 0.442, 0.5228, 0.3173], ["N", 0.4591, 0.8858, 0.0251], ["N", 0.2183, 0.9544, 0.4796], ["Zr", 0.2042, 0.3201, 0.7039], ["Al", 0.8392, 0.8761, 0.0733], ["O", 0.8814, 0.3488, 0.5124], ["N", 0.9615, 0.8523, 0.47], ["Zr", 0.313, 0.614, 0.8896], ["N", 0.8746, 0.6043, 0.5362], ["N", 0.5788, 0.6461, 0.5761], ["O", 0.8224, 0.6916, 0.8606], ["O", 0.5621, 0.6459, 0.1254], ["Al", 0.3382, 0.9793, 0.085], ["Zr", 0.4186, 0.7501, 0.1938], ["O", 0.0522, 0.6508, 0.3155], ["O", 0.3551, 0.9934, 0.7505], ["O", 0.0929, 0.4385, 0.5942], ["Zr", 0.7221, 0.6071, 0.188], ["O", 0.2954, 0.7284, 0.3371], ["O", 0.4802, 0.3401, 0.0149], ["Zr", 0.4905, 0.9385, 0.8417], ["Zr", 0.619, 0.1664, 0.2789], ["O", 0.7358, 0.2965, 0.8914], ["O", 0.2616, 0.2871, 0.5299], ["O", 0.115, 0.1266, 0.1453], ["O", 0.5918, 0.9789, 0.676], ["N", 0.496, 0.2828, 0.3283]]}, "structure_after_r2scan": {"lattice_angstrom": [[11.403, 0.08, 0.021], [0.08, 11.141, -0.31], [0.021, -0.31, 11.27]], "sites_fractional": [["O", 0.0053, 0.3261, 0.3372], ["O", 0.101, 0.162, 0.6504], ["O", 0.1945, 0.9431, 0.0233], ["N", 0.4127, 0.8239, 0.5585], ["Al", 0.5673, 0.8123, 0.6047], ["Al", 0.7172, 0.3573, 0.7498], ["Al", 0.7384, 0.9738, 0.621], ["Zr", 0.0658, 0.45, 0.2351], ["N", 0.0201, 0.3379, 0.0994], ["O", 0.6097, 0.7789, 0.7667], ["N", 0.0987, 0.6553, 0.9411], ["Zr", 0.7167, 0.1429, 0.9541], ["Zr", 0.4013, 0.9488, 0.4136], ["O", 0.8684, 0.5215, 0.9806], ["O", 0.5556, 0.0087, 0.3443], ["Zr", 0.9787, 0.7574, 0.6138], ["Al", 0.4714, 0.1931, 0.0182], ["O", 0.8324, 0.892, 0.7154], ["O", 0.6922, 0.8848, 0.1633], ["Al", 0.6017, 0.9573, 0.0652], ["O", 0.097, 0.8649, 0.2268], ["Al", 0.9143, 0.6529, 0.3748], ["O", 0.29, 0.7789, 0.8227], ["Al", 0.9393, 0.469, 0.6182], ["O", 0.9129, 0.0121, 0.153], ["N", 0.1524, 0.7145, 0.5742], ["Al", 0.5941, 0.412, 0.329], ["O", 0.3593, 0.6157, 0.0698], ["O", 0.3153, 0.5132, 0.4993], ["N", 0.8825, 0.5075, 0.2701], ["O", 0.0757, 0.3711, 0.8501], ["O", 0.6911, 0.8567, 0.5226], ["N", 0.8527, 0.0761, 0.5744], ["Al", 0.0887, 0.529, 0.8292], ["O", 0.3454, 0.9256, 0.2282], ["O", 0.7861, 0.2424, 0.3537], ["N", 0.7272, 0.9465, 0.9526], ["O", 0.3631, 0.2719, 0.7401], ["O", 0.9068, 0.1483, 0.8612], ["Zr", 0.9228, 0.3275, 0.9469], ["Zr", 0.4851, 0.4908, 0.1249], ["Zr", 0.2529, 0.8731, 0.6386], ["O", 0.6533, 0.429, 0.1822], ["Zr", 0.1285, 0.8336, 0.8918], ["O", 0.3388, 0.1393, 0.0835], ["O", 0.7042, 0.4584, 0.4246], ["O", 0.7755, 0.0096, 0.3533], ["N", 0.5125, 0.7821, 0.3364], ["Zr", 0.4961, 0.164, 0.6797], ["N", 0.0716, 0.9014, 0.7349], ["Zr", 0.4241, 0.6467, 0.4397], ["Al", 0.5805, 0.6176, 0.726], ["Zr", 0.352, 0.3465, 0.387], ["O", 0.0121, 0.0937, 0.3813], ["N", 0.5986, 0.124, 0.1041], ["O", 0.9771, 0.8636, 0.9969], ["O", 0.7521, 0.6833, 0.344], ["Zr", 0.6772, 0.8565, 0.3382], ["Al", 0.719, 0.6054, 0.4865], ["O", 0.6929, 0.5211, 0.7642], ["Zr", 0.1636, 0.1289, 0.4649], ["Al", 0.9456, 0.6939, 0.992], ["Al", 0.9082, 0.9905, 0.4284], ["O", 0.9701, 0.5885, 0.7426], ["N", 0.2333, 0.5155, 0.7542], ["O", 0.4282, 0.0885, 0.5345], ["Zr", 0.1389, 0.7922, 0.369], ["O", 0.279, 0.1631, 0.3308], ["N", 0.6576, 0.2489, 0.6386], ["N", 0.5303, 0.1179, 0.8767], ["Zr", 0.9473, 0.1951, 0.2074], ["Al", 0.7495, 0.834, 0.8322], ["O", 0.4707, 0.5852, 0.8211], ["O", 0.8583, 0.7308, 0.1192], ["Al", 0.8336, 0.5549, 0.8257], ["O", 0.8255, 0.2226, 0.079], ["O", 0.8696, 0.401, 0.7549], ["O", 0.2413, 0.3614, 0.2367], ["Al", 0.1978, 0.5576, 0.5968], ["Al", 0.0632, 0.9648, 0.1214], ["Zr", 0.9741, 0.0613, 0.7191], ["Al", 0.2351, 0.2049, 0.1876], ["Al", 0.7848, 0.2234, 0.5327], ["Al", 0.8513, 0.3926, 0.3827], ["N", 0.4582, 0.5029, 0.3102], ["N", 0.4592, 0.8937, 0.0199], ["N", 0.216, 0.9527, 0.4786], ["Zr", 0.2044, 0.3223, 0.7014], ["Al", 0.8316, 0.8928, 0.0817], ["O", 0.8761, 0.3489, 0.532], ["N", 0.9542, 0.8279, 0.4484], ["Zr", 0.3198, 0.6167, 0.8858], ["N", 0.8774, 0.6034, 0.532], ["N", 0.5801, 0.6426, 0.5654], ["O", 0.8278, 0.7099, 0.8774], ["O", 0.5884, 0.6444, 0.1228], ["Al", 0.332, 0.9802, 0.0861], ["Zr", 0.4279, 0.761, 0.1807], ["O", 0.065, 0.6268, 0.3257], ["O", 0.3432, 0.9957, 0.7547], ["O", 0.0902, 0.4432, 0.59], ["Zr", 0.7633, 0.5747, 0.1569], ["O", 0.3005, 0.7169, 0.3231], ["O", 0.4523, 0.347, 0.0271], ["Zr", 0.4808, 0.943, 0.8366], ["Zr", 0.6373, 0.1469, 0.2859], ["O", 0.7252, 0.3111, 0.8959], ["O", 0.2541, 0.2844, 0.5262], ["O", 0.109, 0.1196, 0.1579], ["O", 0.5933, 0.982, 0.683], ["N", 0.5198, 0.2717, 0.3525]]}, "run_times": ["r²SCAN and HSE06 on the channel's crystal in our DFT code (4 atoms): 11 s on 16 vCPUs (Intel Xeon).", "melt, quench and vibrations of the glass with PET-MAD, 6 runs (111 atoms): 904 to 1,406 s each on 4 vCPUs (Intel Xeon).", "r²SCAN relaxation of the glass in our DFT code, 6 runs (111 atoms): 122 to 848 s each on 16 vCPUs (AMD EPYC, Intel Xeon).", "levels of the glass in our DFT code, once with HSE06 and twice with dielectric-dependent PBE0, 6 runs (111 atoms): 263 to 396 s each on 16 vCPUs (AMD EPYC, Intel Xeon).", "melt and quench of the insulator on the channel with PET-MAD, 10 runs (297 atoms): 745 to 3,485 s each on 16 vCPUs (AMD EPYC, Intel Xeon).", "r²SCAN relaxation of the stack in our DFT code, 10 runs (387 atoms): 355 to 824 s each on 16 vCPUs (AMD EPYC, Intel Xeon)."]}